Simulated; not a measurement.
{"formula": "Ni3Zn2", "space_group": "Fdd2", "property": "orbital make-up of the electronic states", "method": {"name": "r²SCAN, with Löwdin's projections of the states", "program": "our DFT code", "known_error": "In our tests on 61 crystals, our DFT code and VASP agreed within 0.05 eV on a centre and 1 point on a share nine times in ten, but another choice of orbitals often changes a share by 10 to 60% of itself, and typically moves a centre by 0.1 eV, or by 0.3 for an early metal's d and 0.7 for a metal's p."}, "notes": ["Our DFT code projects the states on free atoms' orbitals, made orthogonal by Löwdin's method, and our own script averages over energy, so counts and shares are approximate.", "A shell's centre is the mean energy of the middle 80% of its filled states, over all its element's atoms, and its marks are the means around their 10% and 90% points. Its count includes its share of the bonds, so a formally empty shell has one too.", "In our tests against measurement (in arXiv:1505.05245 and arXiv:2007.11150), r²SCAN put the d states of Zn and Cd 1.6 to 3.2 eV too high.", "Energies are from the Fermi level, and states are counted down to −12 eV, or −17 for Zn 3d. A shell may have gaps between its marks, so its centre is a mean and needn't be a level. Weight in a distant band can pull a mark far out, and the centre too.", "Densities of states are of both spins, and are converged to about 5%, except beside narrow peaks and in dips. Those at the Fermi level are averaged over about 0.1 eV, so beside a steep edge they take in its tail.", "The rest of the states lies in shells that aren't named, such as most elements' outer s, or in no orbital, as between the atoms. Most metals' empty p shells aren't projected on, so their neighbours' counts and shares take in part of that weight."], "caution": "The crystal's structure or ground state is in some doubt; see the notes after the results.", "structure": {"cell": {"a": 8.497, "b": 12.097, "c": 4.464}, "sites": [["Ni", "8a", 0, 0, 0], ["Ni", "16b", 0.0362, 0.0985, 0.4729], ["Zn", "16b", 0.025, 0.1998, 0.9492]], "relaxed_in": "r²SCAN", "starting_structure": "a calculated one from the Alexandria database"}, "values": {"filled_shells": {"Ni 3d": {"electrons_per_atom": 9.0, "centre_eV": -1.68, "lower_mark_eV": -3.3, "upper_mark_eV": -0.5}, "Zn 3d": {"electrons_per_atom": 10.0, "centre_eV": -7.39, "lower_mark_eV": -7.8, "upper_mark_eV": -6.7}}, "states_at_the_fermi_level_per_eV_per_atom": 0.62, "mean_states_per_eV_per_atom_in_ranges_from_the_fermi_level": {"−1.5 to 0 eV": 1.8, "−0.3 to 0 eV": 0.88, "0 to 0.3 eV": 0.61, "0 to 1.5 eV": 0.41}, "shares_at_the_fermi_level_percent": {"Ni 3d": 75, "Zn 3d": 1, "the rest": 24}, "states_at_the_fermi_level_per_eV_per_atom_of_its_element": {"Ni 3d": 0.77, "Zn 3d": 0.014}}, "ground_state": {"method": "r²SCAN", "program": "our DFT code", "energy_above_hull_meV_per_atom": 108, "magnetic_order": "antiferromagnetic", "kind_of_order_is_decided_in_this_method": false}, "notes_on_the_results": {"notes": ["Within 1.5 eV of the Fermi level the density of states, per eV and atom and averaged over about 0.1 eV, is highest (2.80) at −0.90 eV. It stays above half of that from −2.88 to −0.28 eV, which reaches beyond those 1.5 eV. Within 1.5 eV of the Fermi level it is lowest (0.23) at the upper end of that range.", "The remaining notes are on the crystal's structure and ground state.", "The magnetic order is undecided, since the lowest states are too close to rank with confidence. Only some starts reach its moments, and DFT often gives such a metal moments that the real one lacks, so this one's may not be real."]}, "run_times": {"this_property": ["Our DFT code, r²SCAN single point with density of states (10 atoms, 10×10×10 k-mesh, 18×18×18 k-mesh for the density of states, spin-polarised): 15 min on 16 vCPUs (Intel Xeon)."]}}